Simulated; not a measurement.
{"formula": "VPd12Sn3", "space_group": "P4/mmm", "property": "relaxed structure and formation energy", "method": {"name": "r²SCAN", "program": "dft", "known_error": "On magnetic metals in our tests, it missed measured formation enthalpies by 0.08 eV per atom and volumes by 2% on average. Its competing phases and elements may have used any of our builds. Put on one zero, their energies agreed within 0.13 meV per atom in nine of ten, but about one magnetic run in fifty ended in another state."}, "notes": ["A learned potential took the relaxation's first steps, and DFT finished it. No distortion of lower symmetry was looked for, except any that an order of spins or orbitals brings, so the crystal may be unstable against one.", "The values with spin–orbit coupling rest on a further run, with no atom moved and the spins started along c. All the others leave it out.", "The hull is built from a list of measured and predicted phases of these elements, in the same method. Most of those were relaxed by a learned potential and then loosely by DFT, which in a few left the potential's cell as it was.", "In our tests the cohesive energies of 22 transition metals missed by 0.4 eV per atom on average, and a compound carries its elements' errors in proportion.", "The states at the Fermi level are averaged over about 0.1 eV.", "A label such as Pd1 counts that element's sites, in the structure's order.", "The formation energy is relative to bcc V, fcc Pd (ferromagnetic in r²SCAN, unlike the real metal; the moments lower that metal by about 10 meV per Pd atom) and grey Sn.", "Our list of phases has no other structure of this formula, so none was compared.", "r²SCAN puts grey tin, the reference for Sn, about 0.1 eV per atom too far below white tin, the metal (against the real difference in Mehl et al., arXiv:2010.07168). So a metal's formation energy can be about 0.1 eV too high for each Sn atom, as our fit to measured intermetallics also finds, with a wide scatter. That changes its energy above the hull only where elemental Sn is a competing phase.", "r²SCAN can give a metal moments that are too large, or that the real one lacks, and can choose the wrong order."], "values": {"formation_energy_eV_per_atom": -0.442, "energy_above_hull_meV_per_atom": 2, "cohesive_energy_eV_per_atom": 4.42, "band_gap_eV": 0.0, "states_at_fermi_level_per_eV_per_atom": 0.26, "unenhanced_sommerfeld_coefficient_mJ_per_K2_per_mol_of_atoms": 0.6, "density_g_per_cm3": 11.16, "volume_Å3_per_atom": 15.66, "magnetic_order": "antiferromagnetic", "kind_of_order_is_decided_in_this_method": true, "net_moment_μB_per_formula_unit": 0.0, "formation_energy_with_spin_orbit_eV_per_atom": -0.438, "band_gap_with_spin_orbit_eV": 0.0, "states_at_fermi_level_with_spin_orbit_per_eV_per_atom": 0.26, "dimensions_of_bonding": 3, "is_polar": false, "nearest_neighbours_Å": {"Pd–Pd": 2.73, "V–Pd": 2.73, "Pd–Sn": 2.81}, "neighbours": {"V": "12 Pd (8 at 2.73 and 4 at 2.81 Å) [cuboctahedron]", "Pd1": "8 Pd at 2.73 Å and 4 V at 2.81 Å [cuboctahedron]", "Pd2, Pd3 and Pd5": "4 Sn at 2.81 to 2.83 Å and 8 Pd at 2.81 to 2.84 Å [cuboctahedron]", "Pd4": "2 V at 2.73 Å, 8 Pd (2 at 2.73, 4 at 2.81 and 2 at 2.84 Å) and 2 Sn at 2.84 Å [cuboctahedron]", "Sn1 and Sn2": "12 Pd at 2.81 to 2.84 Å [cuboctahedron]"}, "shortest_distances_of_other_pairs_Å": {"V–Sn": 3.91, "V–V": 3.97, "Sn–Sn": 3.97}, "lowest_mixture_of_other_formulas": [{"formula": "Pd3Sn", "space_group": "Pm-3m", "share_of_atoms": 0.75, "formation_energy_eV_per_atom": -0.5, "structure_is_from": "the Materials Project"}, {"formula": "VPd3", "space_group": "I4/mmm", "share_of_atoms": 0.25, "formation_energy_eV_per_atom": -0.278, "structure_is_from": "the Materials Project"}], "energy_above_that_mixture_meV_per_atom": 2}, "structure": {"cell": {"a": 3.974, "c": 15.864}, "sites": [["V", "1a", 0, 0, 0], ["Pd", "1c", 0.5, 0.5, 0], ["Pd", "1d", 0.5, 0.5, 0.5], ["Pd", "2h", 0.5, 0.5, 0.2459], ["Pd", "4i", 0, 0.5, 0.1184], ["Pd", "4i", 0, 0.5, 0.3729], ["Sn", "1b", 0, 0, 0.5], ["Sn", "2g", 0, 0, 0.2465]], "relaxed_in": "r²SCAN", "before_relaxation": {"source": "a calculated one from the Alexandria database", "space_group": "P4/mmm", "cell": {"a": 4.003, "c": 16.011}, "sites": [["V", "1a", 0, 0, 0], ["Pd", "1c", 0.5, 0.5, 0], ["Pd", "1d", 0.5, 0.5, 0.5], ["Pd", "2h", 0.5, 0.5, 0.2449], ["Pd", "4i", 0, 0.5, 0.1168], ["Pd", "4i", 0, 0.5, 0.3726], ["Sn", "1b", 0, 0, 0.5], ["Sn", "2g", 0, 0, 0.2465]]}}, "run_times": {"relaxation_and_ground_state": ["The learned potential PET-OMat, first guess at the structure, which DFT may not use (16 atoms): 10 s on 4 vCPUs (AMD EPYC).", "r²SCAN single point, 2 runs (16 atoms): 18 s (196 k-points, light settings) and 20 s (32 k-points, spin-polarised) on 4 vCPUs (AMD EPYC).", "r²SCAN single point, 11 runs (spin-polarised): from 12 s (16 atoms, 196 k-points, light settings) to 1.8 min (32 atoms, 576 k-points) on 16 vCPUs, summing to 7.1 min.", "r²SCAN relaxation (16 atoms, 196 k-points, spin-polarised, 5 steps): 30 s on 16 vCPUs (AMD EPYC).", "r²SCAN single point with band energies (32 atoms, 576 k-points, bands at 65 k-points, spin-polarised): 3.0 min on 16 vCPUs (Intel Xeon).", "r²SCAN single point with density of states (32 atoms, 49 k-points, 392-point k-mesh for the density of states, spin-polarised): 50 s on 16 vCPUs (AMD EPYC).", "r²SCAN+SOC single point with density of states (32 atoms, 49 k-points, 392-point k-mesh for the density of states): 3.0 min on 16 vCPUs (AMD EPYC).", "Together these used 3.9 vCPU-hours."]}}